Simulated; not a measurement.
{"formula": "Na2CuHgF8", "space_group": "P-1", "property": "band gap", "method": {"name": "HSE06, without phonons or spin–orbit coupling, but for the values that name the coupling", "program": "dft", "known_error": "We have no test on such magnets, and in our tests on 44 magnetic insulators of 3d metals HSE06 missed the measured gap by 0.7 eV on average."}, "notes": ["The least direct gap is taken within one spin.", "HSE06's band edges were sought on its k-mesh, at points where the ground state's bands lie at or near their edges, and where its own levels pointed to a narrower gap. So a place that symmetry doesn't fix is usually taken from those bands, and is only rough.", "That is with the moments along c, and is only an estimate, since a magnet's band edges may be other states in the two methods.", "Coordinates of k are in the reciprocal axes of the conventional cell.", "The remaining notes are on the crystal's structure and ground state.", "r²SCAN can choose the wrong magnetic order, or give one to a crystal that really has none."], "caution": "The crystal's structure or ground state is in some doubt; see the notes after the results.", "structure": {"cell": {"a": 3.916, "b": 5.31, "c": 7.842, "alpha": 81.12, "beta": 87.17, "gamma": 80.89}, "sites": [["Na", "2i", 0.4941, 0.489, 0.7587], ["Cu", "1a", 0, 0, 0], ["Hg", "1b", 0, 0, 0.5], ["F", "2i", 0.0596, 0.2698, 0.2866], ["F", "2i", 0.0721, 0.1976, 0.8046], ["F", "2i", 0.3762, 0.7795, 0.9691], ["F", "2i", 0.4517, 0.7594, 0.4615]], "relaxed_in": "r²SCAN", "starting_structure": "a calculated one from the Alexandria database"}, "values": {"band_gap_eV": 2.26, "gap_type": "between opposite spins", "valence_top_at": "zone-boundary point k = (0.5, 0, 0.5)", "conduction_bottom_at": "near k = (0.27, 0.56, 0.47)", "least_direct_gap_eV": 2.74, "least_direct_gap_at": "zone-boundary point k = (0, 0, 0.5)", "band_gap_with_spin_orbit_eV": 2.21, "sizes_of_the_largest_moments_within_atomic_spheres_μB": {"Hg": 0.35, "F": 0.17}}, "ground_state": {"method": "r²SCAN", "program": "dft", "energy_above_hull_meV_per_atom": 36, "band_gap_eV": 0.92, "band_gap_with_spin_orbit_eV": 0.88, "magnetic_order": "ferromagnetic", "kind_of_order_is_decided_in_this_method": false}, "notes_on_the_results": {"notes": ["The valence top is in the majority spin, and the conduction bottom in the other.", "The gap with spin–orbit coupling is HSE06's, less the 0.05 eV that the coupling takes from the gap in r²SCAN on this structure.", "The remaining notes are on the crystal's structure and ground state.", "The magnetic order is undecided, since the lowest states are too close to rank with confidence."]}, "run_times": {"this_property": ["HSE06 single point with band energies (12 atoms, 64 k-points, bands at 2 k-points, spin-polarised): 30 s on 16 vCPUs (Intel Xeon)."]}}